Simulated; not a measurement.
{"formula": "GdH3", "space_group": "P6_3/mmc", "property": "Bader charges", "method": {"name": "r²SCAN, with Bader's analysis of the density", "program": "our DFT code", "known_error": "In our tests on over 100 crystals, our DFT code's and VASP's mean charges of an element differed by 0.01 e in the median, and by about 0.3 e at most, in perchlorates, where our DFT code's match a calculation with all the electrons."}, "notes": ["A Bader charge is not an oxidation state: in a salt it's usually smaller, and in an alloy it also counts how the atoms share the space.", "Our own script averages the atoms' charges, and gives any maximum of the density on a bond between two like atoms of a non-metal or metalloid to those atoms.", "The remaining notes are on the crystal's structure and ground state.", "A real form can lie above another if it is made at high pressure or temperature. DFT can also misrank two forms, as r²SCAN puts rutile above anatase, and hcp Co above bcc.", "r²SCAN can choose the wrong magnetic order, or give one to a crystal that really has none."], "caution": "The crystal's structure or ground state is in some doubt; see the notes after the results.", "values": {"mean_charges_e": {"Gd": 1.87, "H": -0.62}, "mean_basin_volumes_Å3": {"Gd": 15.8, "H": 8.1}}, "structure": {"cell": {"a": 3.72, "c": 6.701}, "sites": [["Gd", "2c", "1/3", "2/3", 0.25], ["H", "2b", 0, 0, 0.25], ["H", "4f", "1/3", "2/3", 0.5931]], "relaxed_in": "r²SCAN", "starting_structure": "a calculated one from the Materials Project"}, "ground_state": {"method": "r²SCAN", "program": "our DFT code", "energy_above_hull_meV_per_atom": 6, "magnetic_order": "antiferromagnetic", "kind_of_order_is_decided_in_this_method": false}, "notes_on_the_results": {"notes": ["The remaining notes are on the crystal's structure and ground state.", "The crystal lies 6 meV per atom above another structure of this formula, a measured one (COD 1520968) in space group P-3c1.", "The magnetic order is undecided, since the lowest states are too close to rank with confidence.", "In r²SCAN, a gap as narrow as this crystal's is often half the real one, or less."]}, "run_times": {"this_property": ["Our DFT code, r²SCAN single point with Bader charges (32 atoms, 384 k-points, spin-polarised): 38 s on 16 vCPUs (AMD EPYC)."]}}